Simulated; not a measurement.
{"formula": "Sr2PdSi3", "space_group": "P6/mmm", "property": "optical response and colour of a metal", "method": {"name": "r²SCAN", "program": "dft", "known_error": "In our tests on 21 metals, its reflectance near 633 nm missed the measured one by 4 percentage points in the median, but by 19 to 28 in copper, TiN and AuAl₂, and in an earlier test by 38 in VN."}, "notes": ["The spectrum is that of independent particles, without local fields or spin–orbit coupling. The free electrons' damping isn't calculated, but taken as 0.1 eV. The transitions between bands are smeared by 0.1 eV, and their lifetimes, which would smooth peaks and dips, are left out.", "A reflectance is a flat surface's at normal incidence, and the colour is that of its mirror reflection in daylight. They and ε are means over polarisations. The film is free-standing and has that mean ε, and the sunlight is AM1.5G. The sphere is far smaller than the wavelength, and a value for a range is a mean over photon energy. The dip is the lowest clear local minimum from 390 to 750 nm, and its place is only rough.", "The lowest plasmon is taken as the first energy at which ε₁ rises through zero with an ε₂ under 2, or under 5 if that zero is sharp. The strongest peak of energy loss can lie far higher. Over 8 eV ε₁ often grazes zero, so the plasmon can be many eV wide, and another zero could have counted. Its energy hasn't been tested against measurement."], "values": {"unscreened_plasma_energy_of_free_electrons_eV": 2.98, "polarisation_of_plasmon_and_onset": "none, as they are those of the mean ε", "lowest_plasmon_eV": 13.31, "interband_onset_eV": null, "reflectance_percent": {"450 nm": 34, "550 nm": 39, "633 nm": 35, "650 nm": 34}, "permittivity_at_633_nm": {"ε1": 5.7, "ε2": 8.9}, "dip_in_reflectance": {"wavelength_nm": 660, "reflectance_percent": 34}, "interband_ε2": {"0.5 eV": 32, "0.75 eV": 18, "1 eV": 17, "1.25 eV": 11, "1.5 eV": 11, "2 eV": 9.0, "3 eV": 13, "5 eV": 5.7}, "colour_CIELAB": {"L*": 68, "a*": -7, "b*": 3, "C*": 8}, "sunlight_absorbed_by_an_opaque_piece_percent": 57, "daylight_through_a_10_nm_film_percent": 39, "width_of_hyperbolic_range_eV": 0.0, "absorption_of_a_small_sphere_in_water_um2_per_um3": {"400 to 700 nm": 13, "700 to 1350 nm": 9.3}, "mean_interband_ε2_from_800_to_2500_nm": 17}, "structure": {"cell": {"a": 8.354, "c": 4.578}, "sites": [["Sr", "1a", 0, 0, 0], ["Sr", "3f", 0.5, 0, 0], ["Pd", "2d", "1/3", "2/3", 0.5], ["Si", "6m", 0.1651, 0.3302, 0.5]], "relaxed_in": "r²SCAN", "starting_structure": "a calculated one, made by putting other elements into a structure from the Materials Project or the Crystallography Open Database and relaxing it with the learned potential PET-OMat"}, "ground_state": {"method": "r²SCAN", "program": "dft", "energy_above_hull_meV_per_atom": 0, "magnetic_order": "none"}, "notes_on_the_results": {"notes": ["The free electrons' plasma energy is 2.98 eV (2.9 across c and 3.1 along c). The mean ε₁ first rises through zero at 1.18 eV, but with an ε₂ of 11 that is too damped to count as a plasmon. The lowest zero that is sharp, or has little loss, is the plasmon at 13.31 eV.", "Up to 8 eV, the mean ε₂ of the transitions between bands has local peaks of 12 at 2.4 eV and 13 at 3.3 eV. It is already over 1 at 0.3 eV, the lowest energy that is looked at, so no onset is given. A clear window, in which it stays under 1 just above the plasmon, is looked for only where the plasmon lies under 5 eV.", "At 633 nm, by axis, ε is 4.9 + 13i across c and 7.3 + 1.4i along c. Depending on the polarisation, it reflects 41% across c and 22% along c, a contrast of 20 points by the unrounded values.", "Between 0.5 and 5 eV, a small sphere of it in water absorbs with its most prominent peak at 0.97 eV, where its cross-section for each volume is 15 μm² per μm³ and ε is −3.1 + 2.6i for the polarisation that absorbs most. By 5 eV that cross-section has risen further, to 79. The sphere's plasmon needs ε₁ near −3.5 and a small ε₂.", "From 3.43 eV to 6.84 eV, ε₁ is negative for one polarisation and positive for another, and that is the widest of several such stretches. But to count as hyperbolic it has to be larger in size than ε₂ in both, and no such range is 0.05 eV wide. Within that stretch it comes nearest at 4.56 eV, where ε is −3.7 + 6.8i across c and 4.0 + 6.1i along c."]}, "run_times": {"this_property": ["r²SCAN single point with independent-particle optics (12 atoms, 270 k-points, 108 empty bands): 30 min on 4 vCPUs (AMD EPYC)."]}}